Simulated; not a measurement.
{"series": "Cu adatoms on Mo(110), under strain", "what_changes": "the biaxial strain", "about": "These values are gathered from the members' own records, and the series may have further members that aren't given here. A pair of members is compared in the methods that have both. The methods disagree on it if two put it in opposite orders, each by more than any stated margin, and it's otherwise too close to tell if one is within that margin. Signs are counted likewise. A percentage is null where the mean size is within the margin. Agreement between methods doesn't show that they're right.", "quantities": [{"quantity": "barrier for hopping, in the easiest direction, in eV", "methods_and_checks": [{"for": ["3% of biaxial compression", "1.5% of biaxial compression", "1.5% of biaxial tension", "3% of biaxial tension"], "about": "Plane-wave PAW in the DFT code. Sites and paths were searched on a learned potential that was corrected to each member's first method, and were converged in every semilocal one, while any hybrid's values are single points. A barrier for hopping is the highest saddle on the lowest route that was found from the adatom's lowest site to a copy of it, less that site's energy. On flat faces, mostly of metals, r²SCAN+rVV10's barriers have a median error of 26% against 87 measurements, which misses our mark of 20%. No strained, capped, alloyed or partly covered metal was among them."}, {"for": ["no strain"], "about": "Plane-wave PAW in the DFT code. Sites and paths were searched on a learned potential that was corrected to each member's first method, and were converged in every semilocal one, while any hybrid's values are single points. A barrier for hopping is the highest saddle on the lowest route that was found from the adatom's lowest site to a copy of it, less that site's energy. On flat faces, mostly of metals, r²SCAN+rVV10's barriers have a median error of 26% against 87 measurements, which misses our mark of 20%."}], "members": [{"member": "3% of biaxial compression", "r²SCAN+rVV10": 0.248, "PBEsol": 0.253, "RPBE": 0.198}, {"member": "1.5% of biaxial compression", "r²SCAN+rVV10": 0.255, "PBEsol": 0.26, "RPBE": 0.202}, {"member": "no strain", "r²SCAN+rVV10": 0.264, "PBEsol": 0.268, "RPBE": 0.207}, {"member": "1.5% of biaxial tension", "r²SCAN+rVV10": 0.274, "PBEsol": 0.279, "RPBE": 0.213}, {"member": "3% of biaxial tension", "r²SCAN+rVV10": 0.283, "PBEsol": 0.29, "RPBE": 0.219}], "agreement": {"margin": 0.02, "all methods": {"on_each_member's_sign": {"agree": 5, "disagree": 0}, "on_each_pair's_order": {"agree": 1, "disagree": 0, "too_close_to_tell": 9}}, "PBEsol against r²SCAN+rVV10": {"on_each_member's_sign": {"agree": 5, "disagree": 0}, "on_each_pair's_order": {"agree": 3, "disagree": 0, "too_close_to_tell": 7}, "mean_difference": 0.0052, "mean_absolute_difference_as_percent_of_the_mean_size": 2.0, "mean_absolute_difference_in_changes_between_members_as_percent_of_their_mean_size": null}, "RPBE against r²SCAN+rVV10": {"on_each_member's_sign": {"agree": 5, "disagree": 0}, "on_each_pair's_order": {"agree": 1, "disagree": 0, "too_close_to_tell": 9}, "mean_difference": -0.057, "mean_absolute_difference_as_percent_of_the_mean_size": 21.5, "mean_absolute_difference_in_changes_between_members_as_percent_of_their_mean_size": null}}}, {"quantity": "adsorption energy, in eV", "methods_and_checks": ["Plane-wave PAW in the DFT code. Sites and paths were searched on a learned potential that was corrected to each member's first method, and were converged in every semilocal one, while any hybrid's values are single points. An adsorption energy is from the clean slab and the free atom, and is negative where the atom binds. Against 26 measured adsorption energies of metal atoms, nearly all on metals, r²SCAN+rVV10's median error is 26% (0.53 eV; always guessing the measured median gives 15%), and it binds too strongly in 21. That misses our mark of 10%."], "members": [{"member": "3% of biaxial compression", "r²SCAN+rVV10": -3.738, "PBEsol": -3.731, "RPBE": -2.941}, {"member": "1.5% of biaxial compression", "r²SCAN+rVV10": -3.75, "PBEsol": -3.73, "RPBE": -2.938}, {"member": "no strain", "r²SCAN+rVV10": -3.744, "PBEsol": -3.727, "RPBE": -2.93}, {"member": "1.5% of biaxial tension", "r²SCAN+rVV10": -3.753, "PBEsol": -3.742, "RPBE": -2.94}, {"member": "3% of biaxial tension", "r²SCAN+rVV10": -3.769, "PBEsol": -3.764, "RPBE": -2.951}], "agreement": {"margin": 0.02, "all methods": {"on_each_member's_sign": {"agree": 5, "disagree": 0}, "on_each_pair's_order": {"agree": 1, "disagree": 0, "too_close_to_tell": 9}}, "PBEsol against r²SCAN+rVV10": {"on_each_member's_sign": {"agree": 5, "disagree": 0}, "on_each_pair's_order": {"agree": 2, "disagree": 0, "too_close_to_tell": 8}, "mean_difference": 0.012, "mean_absolute_difference_as_percent_of_the_mean_size": 0.3, "mean_absolute_difference_in_changes_between_members_as_percent_of_their_mean_size": null}, "RPBE against r²SCAN+rVV10": {"on_each_member's_sign": {"agree": 5, "disagree": 0}, "on_each_pair's_order": {"agree": 1, "disagree": 0, "too_close_to_tell": 9}, "mean_difference": 0.811, "mean_absolute_difference_as_percent_of_the_mean_size": 21.6, "mean_absolute_difference_in_changes_between_members_as_percent_of_their_mean_size": null}}}]}